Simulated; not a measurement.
{"film": "amorphous In–Sn oxide (In:Sn = 1:1)", "defect": "one added H", "series": "Added H atoms in amorphous In–Sn oxide (In:Sn = 1:1), from site to site", "method": "Plane-wave PAW DFT in our DFT code, at the one k-point (¼, ¼, ¼) and at the film's own fixed lattice. r²SCAN found the structures, with the middle of a smooth cutoff at 330 eV in the searches and then at 540 eV. HSE06, DD-PBE0 and HISS are single points at those structures, at 510 eV. DD-PBE0 has 1/ε∞ = 0.252 of exact exchange, by the film's calculated ε∞, and HISS is a double range-separated hybrid. An even number of electrons was relaxed without spin, and then tested for a lower magnetic state in r²SCAN, but in the hybrids only at saddles with a narrow gap. \"HSE06, relaxed\" is no single point, but has each structure converged again in HSE06. At each charge DFT relaxed starting structures about the site, and for a full shell that stayed there a learned potential proposed more. The lowest form at the site was taken, which needn't be the lowest in the cell. Where hops were searched, it then settled, step by step, into any lower minimum that it reaches with its electrons kept, either over less than 0.2 eV or, if that minimum is no hop away, by a way no higher than its lowest hop. Values are for the settled form unless they say otherwise. H was searched throughout one sphere, of radius 3.5 Å about an O, so its forms lie at different places. At +1 it's a hydroxyl. At −1 it was searched as H⁻ on metal, and separately as a hydroxyl beside two electrons that metals trap within 4.2 Å of the H, and a level takes the lower of those in each method unless it says otherwise. That second search mostly began by drawing two metals together as the O between them made way, or by making room for a lone pair on any Sn, Sb or Ge. It had no learned potential, hops or settling, so how fast its form arises is unknown, and charge 0 wasn't started from it. A formation energy has the Fermi level at the conduction edge, counts O from ½O₂ and H from ½H₂ at rest, and has Kumagai and Oba's correction for a charge's images. A level (q/q′) is the Fermi level at which those charges tie. Levels are counted from the same method's conduction edge in the perfect cell, with its atoms at rest, so a negative one is in the gap and a positive one in the band. That edge is at Γ, from a 2×2×2 mesh. Electrons that spread over more than a quarter of the atoms are the band's, and give no value. Atoms' shares and charges, lengths and harmonic wavenumbers are r²SCAN's. A free energy adds the ideal gas and three modes for each atom that comes or goes, and no other change in the film's vibrations or edges. To see whether the glass itself had relaxed, each full shell's form was undone, with any missing O put back in the best of up to 25 holes. A form one hop away wasn't, and may include such a gain. It's the end of one of the lowest few hops, and others may end lower. A metal counts as bonded to O and to H within 2.65 and 2.45 Å for In and 2.6 and 2.35 Å for Sn. A bond to O is broken or made if it passes that by 0.15 Å on both sides. Coordinates are in Å from the O, the vacant site, the H or the middle of two H.", "film's_making": "The film is modelled by 6 cubic and periodic cells of 154 atoms, with no surface and no hydrogen of their own. They're fully oxidised (In at +3, Sn at +4), so no cation dopes them, and they have no carriers. A learned potential cooled each from a melt, at 30 K/ps from 1,900 to 700 K, at no pressure. Its cations began mixed at random, and cells so small can't show whether they would separate. 1 more of this film's cells was dropped for beginning to crystallise. r²SCAN relaxed the cells to zero pressure, though a cube keeps a shear stress, mostly of 1 to 2 GPa, and aged them: it put a vacancy (neutral, and +2) or a proton at each O, or a hydride beside each metal atom, relaxed, undid that and relaxed again, and kept forms that were over 0.04 eV lower with no O–O or metal–metal bond. A wider search can still find lower ones. A sputtered or ALD film isn't made so, and its structure may differ.", "known_errors": "A random sample of defects was repeated, across some tens of amorphous oxides of In or Sn with various other cations. At the same structures, 34 r²SCAN levels differed in VASP by 0.03 eV, and 70 formation energies by 0.05 (root mean squares; 2 and 4% of the gap). From each method's conduction edge, 136 levels lay on average 0.53 eV higher in r²SCAN than in the RPA with G₀W₀'s edge, and 0.38 higher in HSE06 (20 and 14% of G₀W₀'s gap). DD-PBE0's and HISS's differed from the RPA's by 2 and 4% of it (root mean squares), though their gaps are 19 and 23% wider. None of those was a one-electron level, or that of a hydroxyl's own search. At 16 sites in ten oxides with other cations than In, Ga and Zn, about 50% more starts were added to r²SCAN's search for a hydroxyl at −1. Fourteen kept their energy within 0.05 eV. One came out 0.09 eV higher, and one 0.74 lower, which lowers its level by about a third of r²SCAN's gap. The following tests are of the same methods in amorphous In–Ga–Zn oxides. At 34 sites r²SCAN's search was repeated with twice the effort and another seed. Of their 60 forms, 49 kept their energy within 0.05 eV. Seven came out lower, by up to 0.4 eV (about 30% of r²SCAN's gap), and four higher, by up to 0.75. Forms in five compositions were relaxed again in cells eight times as large, in r²SCAN at the lower cutoff and with no new search. Some bare vacancies then gave their electrons to the band, and fell by 0.4 to 1.5 eV (30% of r²SCAN's gap or more), so the small cell can hold forms that a film wouldn't. They were all three neutral ones whose filled level lay within 0.3 eV of the conduction edge, three of 13 from there to 0.7, and seven of nine at +1 within 0.6, but none of 13 deeper forms. With electrons kept at the defect, 39 levels moved by 0.05 eV (root mean square; 4% of that gap), and 81 formation energies by 0.06, but 20 others, in which more than five atoms move over 0.5 Å, by 0.18 (15%). Those tests were made before the hydroxyl was searched at −1. With about twice the starts its energy stayed within 0.05 eV at 17 of 24 sites, fell at six, by up to 0.3 eV (about 25% of r²SCAN's gap), and rose at one, by 0.4. A site then also starts from the whole cell's other minima, which lowered about one in eight, by a median of 0.3 eV and up to 1.2. Others may be missed by as much. In cells eight times as large, 20 forms with two electrons trapped beside one H were relaxed again too. Five of the nine whose filled level lay over r²SCAN's conduction edge or within 0.3 eV of it gave them to the band, but none of 11 deeper ones. With their electrons kept, their levels moved by 0.05 eV (root mean square; 3% of r²SCAN's gap). With the hydroxyl, 13 r²SCAN levels differed in VASP by 0.02 eV (2% of the gap), and 11 lay on average 0.57 eV over the RPA's, HSE06's 0.36 over, DD-PBE0's 0.04 under and HISS's 0.06 over (19, 12, 1 and 2% of G₀W₀'s gap). The correction for images puts its whole charge at the H, which by a model of two point charges lowers its level by about 0.02 eV.", "lab_check": "Nothing that this method gives for defects in this film has been checked against measurements. Against six measured amorphous oxides with Sn or Mg, HSE06's gaps were on average 31% too narrow, and HISS's and DD-PBE0's 12 and 15% off (root mean squares). What follows is of the same method in oxides of In, Ga and Zn alone. We found no measured thermodynamic level or formation energy of this defect in an amorphous film, so those and their trends with composition are unchecked. r²SCAN and HSE06 make H a shallow donor in crystalline ZnO, In₂O₃ and β-Ga₂O₃, as H or muonium is observed to be, while DD-PBE0 and HISS put its (+1/−1) level 0.3 eV under β-Ga₂O₃'s conduction edge. In dense amorphous InGaZnO₄ each method makes the lowest H⁺ stabler than the lowest H⁻ up to the conduction edge, in all eight cells, and in HSE06 no neutral atom was stable at any of 58 sites, as measured carriers and muons imply. A hydroxyl beside two trapped electrons, which was searched after that check, is stabler than the cell's lowest H⁺ at the edge in one of them in DD-PBE0 and HISS, and in none in r²SCAN or HSE06. With no bar set, H⁻'s filled level there (at the 50 or so sites where it stood out from the valence band) was on average 27% shallower in HSE06 than a measured state that grows with H but may be OH's, and 3 to 6% deeper in HISS and DD-PBE0. Five of hydrogen's harmonic wavenumbers in crystalline ZnO and In₂O₃ were 5.3% from measured ones in r²SCAN (root mean square, with the stretches' anharmonicity taken out), which just misses our bar of 5%. HSE06's gap of amorphous InGaZnO₄ is 21% under measured ones, and DD-PBE0's and HISS's are 8 to 9% over.", "cell": {"atoms": "In28 Sn28 O98", "side_Å": 12.59, "film's_density_g/cm³": 6.7}, "site": "cell 5, site 84, an O that was chosen at random, apart from its cell's others", "cell's_gap_eV": {"r²SCAN": 0.96, "HSE06": 1.95, "DD-PBE0": 2.66, "HISS": 2.93, "HSE06, relaxed": 2.06}, "calculated_static_permittivity_in_the_correction": 15.3, "charges": [{"charge": "+1", "starting_structures": "55, of which 9 went to another place or bonding", "hydrogen_is": "a hydroxyl", "hydrogen": [{"nearest_O_Å": 0.993, "next_O_Å": 1.77, "between_those_O_Å": 2.76, "nearest_O's_metals": "Sn at 2.04 Å (5 O), In at 2.18 Å (5 O), In at 2.24 Å (6 O)", "Bader_charge_e": 0.64}], "from_the_chosen_site_Å": 1.24, "film's_change": {"furthest_move": "O by 0.36 Å"}, "atoms_within_3.5_Å_xyz": "H 0.00 0.00 0.00; O 0.46 -0.87 0.13; O -0.62 1.62 -0.34; O -2.10 -0.51 0.63; O 0.16 1.06 2.27; In 1.61 -0.38 1.92; O 0.11 -0.08 -2.53; Sn 0.73 -1.75 -1.69; In -0.96 -2.41 0.93; O 2.76 0.40 0.39; Sn -2.55 0.85 -0.92; Sn 0.14 2.03 -2.12; O -1.16 -2.69 -1.20; In -0.09 2.95 1.36; O 0.02 -1.67 2.80", "H's_wavenumbers_cm⁻¹": [3186, 1193, 898], "formation_energy_eV": {"r²SCAN": -1.49, "HSE06": -1.31, "DD-PBE0": -1.0, "HISS": -0.88, "HSE06, relaxed": -1.26}, "of_which_the_images'_correction_in_r²SCAN_eV": 0.1}, {"charge": "0", "searched_without": "any start from the hydroxyl beside trapped electrons, which with one electron may be a form too, and the lowest", "starting_structures": "2, of which 2 gave electrons to the conduction band", "no_form": "r²SCAN found none here, and the hybrids weren't tried."}, {"charge": "−1", "searched_as": "H⁻ on metal", "starting_structures": "45, of which 4 went to another place or bonding and 20 gave electrons to the conduction band", "hydrogen_is": "H on metal", "hydrogen": [{"nearest_O_Å": 2.437, "its_metals": "Sn at 1.76 Å (5 O), In at 2.21 Å (5 O)", "Bader_charge_e": -0.39}], "from_the_chosen_site_Å": 3.06, "film's_change": {"furthest_move": "O by 0.59 Å", "move_over_0.5_Å": "1 O"}, "atoms_within_3.5_Å_xyz": "H 0.00 0.00 0.00; Sn -0.43 -0.81 1.50; In 1.15 1.88 0.04; O 0.05 1.29 2.07; O 0.99 -0.96 -2.04; O 0.05 1.74 -1.79; O 2.47 0.27 0.33; O 0.56 -2.39 0.56; O -2.08 1.67 0.28; O -2.37 -1.07 0.75; In 2.30 -1.60 -0.60; O -1.72 -0.30 -2.44; Sn -2.02 1.49 -1.65; O 1.26 -0.89 2.94; Sn 0.66 0.65 -3.36", "H's_wavenumbers_cm⁻¹": [1700, 937, 775], "highest_filled_Kohn–Sham_level_with_over_8%_on_H,_where_near_or_over_the_valence_edge_eV": {"r²SCAN": -0.62, "HSE06": -1.42, "DD-PBE0": -2.11, "HISS": -2.22, "HSE06, relaxed": -1.46}, "formation_energy_eV": {"r²SCAN": 1.97, "HSE06": 1.94, "DD-PBE0": 1.62, "HISS": 1.65, "HSE06, relaxed": 1.88}, "of_which_the_images'_correction_in_r²SCAN_eV": 0.08, "a_lower_form_one_hop_away": {"hop": "from H on metal to a hydroxyl", "barrier_in_r²SCAN_eV": 0.42, "formation_energy_eV": {"r²SCAN": 1.75, "HSE06": 1.77, "DD-PBE0": 1.49, "HISS": 1.8, "HSE06, relaxed": 1.66}}, "to_add_for_a_free_energy_eV": {"for its H, against 0.05 bar of H₂": {"100 °C": 0.33, "250 °C": 0.45}}}, {"charge": "−1", "searched_as": "a hydroxyl beside two trapped electrons", "starting_structures": "125, of which 94 gave electrons to the conduction band, 11 went to another place or bonding and 2 trapped their charge elsewhere in the film. The structure given was relaxed from a minimum of another search in this cell", "hydrogen_is": "a hydroxyl", "hydrogen": [{"nearest_O_Å": 0.979, "next_O_Å": 1.89, "between_those_O_Å": 2.86, "nearest_O's_metals": "Sn at 2.22 Å (6 O), In at 2.26 Å (6 O)", "Bader_charge_e": 0.62}], "trapped_electrons": {"of_the_highest_filled_level": "Sn with 4 O has 27% (and gains 0.96 e), In with 5 O has 5% (and gains 0.16 e)", "closest_of_those_metals": "Sn–In at 2.97 Å, against 3.52 in the perfect film"}, "from_the_chosen_site_Å": 3.36, "film's_change": {"furthest_move": "O by 2.44 Å", "move_over_0.5_Å": "7 O and 2 Sn", "bonds_broken": "3 In–O and 3 Sn–O", "bonds_made": "5 In–O and 1 Sn–O"}, "atoms_within_3.5_Å_xyz": "H 0.00 0.00 0.00; O -0.27 0.91 -0.25; O 0.35 -1.85 0.14; O 0.38 -0.06 2.47; Sn -2.02 -2.00 0.03; In 1.24 2.57 -0.54; Sn -2.00 2.12 0.42; In 1.47 -1.75 1.92; O 2.66 1.21 -1.44; O -1.88 -1.79 2.00; O 2.35 -1.35 -1.93; O -0.89 3.10 -0.92; In -0.82 1.83 -2.71; O 2.40 2.05 1.29; Sn 0.93 -3.06 -1.36; O 3.20 -0.79 1.14; O -0.63 -2.31 -2.54", "H's_wavenumbers_cm⁻¹": [3450, 1021, 725], "trapped_electrons'_Kohn–Sham_level_eV": {"r²SCAN": -0.2, "HSE06": -0.76, "DD-PBE0": -1.43, "HISS": -1.33}, "formation_energy_eV": {"r²SCAN": 0.57, "HSE06": 0.48, "DD-PBE0": 0.17, "HISS": 0.28}, "of_which_the_images'_correction_in_r²SCAN_eV": 0.02, "relaxed_at_+1,_in_r²SCAN_at_the_lower_cutoff": {"over_the_form_given_at_+1_eV": 1.07, "film's_furthest_atom_from_its_first_place_Å": 2.5}}], "level_(+1/−1)_from_the_conduction_edge_eV": {"r²SCAN": 1.03, "HSE06": 0.89, "DD-PBE0": 0.59, "HISS": 0.58}, "that_level_with_each_form_at_−1_eV": {"searched as H⁻ on metal": {"r²SCAN": 1.73, "HSE06": 1.62, "DD-PBE0": 1.31, "HISS": 1.27, "HSE06, relaxed": 1.57}, "searched as a hydroxyl beside two trapped electrons": {"r²SCAN": 1.03, "HSE06": 0.89, "DD-PBE0": 0.59, "HISS": 0.58}}, "that_level_with_the_lower_forms_one_hop_away_eV": {"r²SCAN": 1.03, "HSE06": 0.89, "DD-PBE0": 0.59, "HISS": 0.58}, "stable_charge_at_the_conduction_edge,_before_any_hop": {"r²SCAN": "+1", "HSE06": "+1", "DD-PBE0": "+1", "HISS": "+1"}, "those_methods_agree_on_it": true, "notes": ["In the second form at −1, in r²SCAN, the highest filled level lies over the conduction edge or within 0.3 eV of it, so in a larger cell the band may take its electrons.", "In the second form at −1, relaxing in HSE06 led to another structure, with a move of 1.0 Å, so that has no value."], "note_on_the_runs": "A run of rough relaxations has up to four, with the time of all and the steps of the longest.", "run_times": ["rough r²SCAN relaxations of a search, in our DFT code, 66 runs (154 to 155 atoms): 71 to 2,662 s each on 4 vCPUs (AMD EPYC, AMD EPYC 9755, Intel Xeon).", "relaxations with a learned potential, and not DFT, 2 runs (155 atoms): 4 to 13 s each on one shared H100.", "r²SCAN relaxation and single point, in our DFT code, 5 runs (154 to 155 atoms): 155 to 625 s each on 8 vCPUs (AMD EPYC, AMD EPYC 9755, Intel Xeon).", "single points in HSE06, DD-PBE0, HISS, with the search for lower states, in our DFT code, 3 runs (154 to 155 atoms): 614 to 937 s each on 16 vCPUs (AMD EPYC, Intel Xeon).", "HSE06 relaxation and single point, in our DFT code, 3 runs (154 to 155 atoms): 369 to 417 s each on 16 vCPUs (AMD EPYC).", "r²SCAN force constants by finite differences, in our DFT code, 3 runs (155 atoms): 250 to 333 s each on 8 vCPUs (AMD EPYC, Intel Xeon).", "the molecule H₂ in each method, in our DFT code (2 atoms): 55 s on one H200.", "single points in HSE06, DD-PBE0, HISS, with the search for lower states, in our DFT code (155 atoms): 37 s on one H100.", "HSE06 relaxation and single point, in our DFT code (155 atoms): 27 s on one H100.", "single points in r²SCAN, HSE06, DD-PBE0, HISS, with the search for lower states, in our DFT code (154 atoms): 2,150 s on 32 vCPUs (AMD EPYC).", "single points in HSE06, with the search for lower states, in our DFT code (154 atoms): 33 s on one H100."]}